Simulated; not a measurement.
{"formula": "In2O3", "space_group": "Ia-3", "property": "point defect", "of": {"defect": "C on In's site", "site": ["In", "24d", 0.2839, 0, 0.25]}, "method": {"name": "r²SCAN supercell at one k-point, searched from several starting structures in PBEsol, corrected for its size, and set against HSE06's band edges, with the energies of the states that are stable or nearly so from a larger supercell of 160 atoms", "program": "VASP 6.6.1, with our DFT code for the band edges and the permittivity, and pydefect 0.10.1 for the correction", "known_error": "This sort of defect wasn't checked systematically, but donors' levels deeper than 0.1 eV were 0.4 eV from measured ones on average, and anion vacancies' 0.6 eV; formation energies were 0.5 eV off for Schottky and Frenkel pairs, nearly all in halides, and a like calculation of neutral oxygen vacancies was 0.8 eV off; those tests had no larger supercell."}, "notes": ["Only the nearest neighbours are listed, so longer bonds may be left out. An element's sites are numbered in the order in which the structure lists them. HSE06 often makes so wide a gap too narrow, by a few tenths of an eV or, in the widest, by over 2 eV, so levels may lie further from one edge or both than is given, and one just inside the true gap may be missed. The edges' error also passes into the formation energies of charged states, and of those with a shallow or localised carrier.", "The remaining notes are on the crystal's structure and ground state.", "The gap of an oxide of Zn, Cd, In or tetravalent Sn in r²SCAN is often half the real one."], "caution": "Some of these results are doubtful; see the notes after them.", "structure": {"cell": {"a": 10.158}, "sites": [["In", "8a", 0, 0, 0], ["In", "24d", 0.2839, 0, 0.25], ["O", "48e", 0.0954, 0.1402, 0.6321]], "relaxed_in": "r²SCAN", "starting_structure": "a measured one from the Crystallography Open Database"}, "values": {"host_band_gap_eV": 2.6, "stable_charges": [1, 0], "transition_levels": [{"charges": "+1/0", "above_valence_band_eV": 2.57, "below_conduction_band_eV": 0.03, "kind": "shallow donor"}], "formation_energy_with_fermi_level_at_valence_band_top_eV": {"+1": -0.03, "0": 2.54}, "formation_energy_with_fermi_level_in_mid_gap_eV": 1.27, "growth_for_these_energies": {"favours_the_defect": "most", "chemical_potentials_from_elements_at_0_K_eV": {"C": 0.0, "In": -1.56}, "in_equilibrium_with": ["elemental C", "solid CO₂ from the Materials Project"]}}, "ground_state": {"method": "r²SCAN", "program": "our DFT code", "energy_above_hull_meV_per_atom": 0, "magnetic_order": "none"}, "notes_on_the_results": {"notes": ["Charges from +1 to −1 were calculated, in a supercell of 80 atoms whose images lie 10.2 Å apart. There, at one mean-value k-point, away from Γ, VASP relaxed 24 defect structures with PBEsol, and then, with r²SCAN, the best at each charge that the defect held. A relaxation stops, often at its first step in the second functional, once it is predicted to gain under 4 meV more in the first or 8 meV in the second, and that gain is counted. One that runs out of steps may have up to 50 meV left. The size correction (after Kumagai and Oba) uses a static permittivity of 10.5. Each of two sites of In had its own search through the charges. The numbers here are for the site In2, on which the defect costs least in r²SCAN, to within 0.05 eV, at a charge of +1.", "Aligned by the mean electrostatic potential, HSE06's valence-band top lies 0.72 eV below r²SCAN's, and its conduction-band bottom 0.21 eV above r²SCAN's, whose gap is 1.66 eV with the supercell's settings. Unless it is said below, a deep level stays put while those edges move, so its depth changes by that edge's shift.", "With r²SCAN, VASP also relaxed the states that are stable or nearly so in a larger supercell, of 160 atoms whose images lie 14.4 Å apart, and corrected them likewise. That changed their energies by 0.00 eV at +1. The results include those changes, while the structures and any other state's energy are the first cell's. Counting from the valence-band top, the first cell alone gave (+1/0) shallow, about 0.026 eV from the conduction-band bottom by a hydrogen-like model.", "The level (+1/0) is shallow: no deeper state of its electron was found by a search that began in PBEsol, and a hydrogen-like model with a calculated band mass of 0.21 free-electron masses binds it by roughly 0.026 eV.", "At a charge of +1, it has 3 O at 1.29 to 1.32 Å, where In had 6 O at 2.14 to 2.23 Å (of which 3 O are now 3.06 to 3.34 Å away), and lies 1.1 Å off the site, and one O atom has moved 1.0 Å towards the defect's site.", "At a charge of −1 the extra electrons spread widely from each of the search's usual starting structures that settled in PBEsol, whose conduction band lies too low. So four distorted starting structures were relaxed again at a k-point where that band lies 1.64 eV higher. The lowest structure that kept those electrons localised was relaxed in r²SCAN at the usual k-point, and kept them there too.", "The levels on the other site are only for information, and are from r²SCAN's energies in the first supercell, counted from HSE06's valence-band top. On In1 it costs 0.35 eV more in mid-gap, and has (+1/0) shallow, about 0.026 eV from the conduction-band bottom by a hydrogen-like model.", "With the Fermi level at the valence-band top, the formation energy is 7.53 eV at a charge of −1. By these runs that charge is never stable, and in a larger cell the defect may not keep it.", "O₂ is taken as no richer than at 1000 K and 1 bar, and all else is at 0 K. With the Fermi level less than 0.03 eV above the valence-band top its energy is below zero, so it would form until it had pushed the Fermi level back.", "The functionals r²SCAN and HSE06 agree that this defect can turn positive (a donor level), and that it is stable at a charge of +1 and 0. A level counts here however deep it is, and needn't dope the crystal. The one level that can be compared is (+1/0): r²SCAN and HSE06 make it shallow by the same hydrogen-like model, and differ by under 1% of the gap. These results aren't independent: the hybrid starts from r²SCAN's structures and spins and tries no other charge, and r²SCAN takes HSE06's band edges. The defect wasn't calculated in DD-RSH-CAM.", "Across a series of dopants on In's site in this crystal, r²SCAN and HSE06 mostly agree on the trend of the levels that both give as values. Among 13 dopants, 40 pairs of those levels have the same charges and lie at least 5% of the gap apart in some functional, and both put 38 of these pairs in the same order. That leaves out any level that one of them doesn't settle, on which they may agree less. On whether a dopant can turn positive, negative, both or neither anywhere in the gap, they agree for 12 of the 14 whose stable charges both give. DD-RSH-CAM has too few of those levels to be compared."]}, "run_times": {"this_property": ["Our DFT code, r²SCAN single point (40 atoms, 3×3×3 k-mesh): 7 s on 4 vCPUs (AMD EPYC).", "Our DFT code, HSE06 single point with band energies (40 atoms, 3×3×3 k-mesh, bands at 4 k-points): 1.7 min on 32 vCPUs (AMD EPYC).", "Our DFT code, r²SCAN single point with band energies (40 atoms, 32 k-points, bands at 4 k-points): 18 s on 4 vCPUs (AMD EPYC).", "Our DFT code, r²SCAN DFPT Γ-point phonons, permittivity and Born charges with their ground state (40 atoms, 3×3×3 k-mesh, further k-points of its own for the field's response): 2.6 min on 16 vCPUs (AMD EPYC).", "pydefect, finite-size charge corrections, 24 runs: 2 to 3 s each on 4 vCPUs, summing to 50 s.", "Its runs, timed or not, include those on the perfect crystal, and any on an element, but not those behind its hull of competing phases."]}}